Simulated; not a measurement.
{"material": "amorphous Al₀.₇Ti₀.₃O₁.₆₅ on Ge", "family": "amorphous insulators on silicon, germanium and other cubic channels", "design": {"channel": "Ge", "host": "Al", "guest": "Ti", "share": 0.3, "nitrogen": 0}, "what": "one periodic stack of amorphous Al₀.₇Ti₀.₃O₁.₆₅ and Ge(001), with two interfaces", "formula": "Al38Ti16Ge88O105", "method": "A stack is periodic, with two abrupt interfaces on Ge(001), and has no native oxide, interlayer, hydrogen or fixed charge. The insulator has just enough extra anions to take the electrons of the faces' cut bonds. The insulator was melted and quenched between the faces by the learned potential PET-MAD, with every mass set to 25 u, under restraints that keep the channel whole, its back bonds free of anions, the anions apart and the film unpolarised. Then r²SCAN relaxed it for up to about eight steps at one k-point, with the channel's inner planes held, and lined up the two sides by the potentials at their atoms. The insulator's edges are medians over 6 cells of the glass alone, which PET-MAD quenched and r²SCAN relaxed. They are from PBE0 with 1/ε∞ of exact exchange, in one snapshot of PET-MAD's zero-point and 300 K vibrations. The channel's edges are HSE06's at r²SCAN's lattice, with the valence edge raised as spin–orbit coupling raises r²SCAN's. The code is our DFT code, but for the channel's lattice and spin–orbit shift and the glass's ε∞, which are VASP's.", "check_against_measurements": {"summary": "This method failed its check, against internal photoemission from one group on 12 channels and photoemission from seven groups on silicon. Between channels, a change in the insulator's conduction edge over the channel's valence edge was 0.68 eV off (root mean square), where 0.5 was allowed and predicting no change gives 0.70. A change of insulator was 0.69 eV off for electrons, against 0.64, and 0.87 for holes, against 0.92. Without silica, both were about twice as far off as predicting no change. Against internal photoemission, the conduction edges of insulators other than silica lay 0.5 eV too low on silicon, on average, and 0.5 eV too high on germanium. Barriers for holes were 0.7 eV too high on average, and Al₂O₃'s and HfO₂'s on silicon 0.9 to 2.3 eV too high. Nine of the alloy channels weren't compared, SiGe among them. The channel's gap, which the barrier for electrons subtracts, is unchecked, as are the density, the permittivity and the bonds.", "properties": {}}, "caveats": ["The potential feels no long-range field, and it sets where the ions near the interface end up, and so the interface's dipole. Melting eight pairs again in r²SCAN moved their mean barriers by up to 0.7 eV, and the standard errors leave that out.", "A stack has a gap if r²SCAN gives it over 0.3 eV at its one k-point. The others are averaged in, and the mean is unsound if they are the majority.", "By our own rule, a cell is partly crystallised if its cations' strongest Bragg peak is over half a perfect crystal's. Glassy ones have 0.15 to 0.4 of it, and some lie between.", "The hybrid's gaps of these glasses can miss those of real films by about 2 eV either way. Silica's is 9.9 eV against a measured 8.9 (Afanas'ev and Stesmans, 2000)."], "against_photoemission": "This very pair wasn't compared. In the check's Al₂O₃ on Ge, the insulator's conduction edge over the channel's valence edge is 0.58 eV above one group's measured value, and the barrier for holes is 0.48 eV above what follows from that group's gap of the insulator. This design may miss by another amount.", "this_stack": {"electron_barrier_ev": 2.603, "hole_barrier_ev": 2.833, "r2scan_gap_at_one_k_point_ev": 0.886}, "mean_of_all_stacks": {"electron_barrier_ev": 2.019, "hole_barrier_ev": 3.42, "percent_with_a_gap": 90.0}, "partly_crystallised": false, "strongest_bragg_peak_of_the_cations": 0.176, "mean_atom_of_the_channel_faces": {"bonds_to_insulator_anions": 2.062, "bonds_to_insulator_cations": 0.125, "bonds_along_the_face": 0.0, "share_with_under_four_bonds": 0.0}, "largest_force_left_ev_angstrom": 0.109, "quench_ps": 13.8, "structure_from_learned_potential": {"lattice_angstrom": [[11.361, 0.0, 0.0], [0.0, 11.361, 0.0], [0.0, 0.0, 31.84]], "sites_fractional": [["Ge", 0.9625, 0.9748, 0.4481], ["Ge", 0.2654, 0.276, 0.4454], ["Ge", 0.9627, 0.4855, 0.4489], ["Ge", 0.2769, 0.7575, 0.4476], ["Ge", 0.4817, 0.9802, 0.4493], ["Ge", 0.7688, 0.2589, 0.4429], ["Ge", 0.4807, 0.4932, 0.4427], ["Ge", 0.7589, 0.7663, 0.4418], ["Ge", 0.1191, 0.3848, 0.4044], ["Ge", 0.3701, 0.1235, 0.4047], ["Ge", 0.1242, 0.8731, 0.4081], ["Ge", 0.3778, 0.6317, 0.3968], ["Ge", 0.6274, 0.3758, 0.4025], ["Ge", 0.8779, 0.1215, 0.3993], ["Ge", 0.6224, 0.8823, 0.4007], ["Ge", 0.8711, 0.6261, 0.4003], ["Ge", 0.0042, 0.2522, 0.3579], ["Ge", 0.2455, 0.9982, 0.3598], ["Ge", 0.0042, 0.7496, 0.359], ["Ge", 0.2465, 0.5019, 0.3572], ["Ge", 0.4989, 0.2472, 0.3592], ["Ge", 0.7484, 0.0027, 0.3561], ["Ge", 0.5053, 0.7546, 0.3554], ["Ge", 0.7479, 0.5005, 0.3567], ["Ge", 0.125, 0.125, 0.3122], ["Ge", 0.375, 0.375, 0.3122], ["Ge", 0.125, 0.625, 0.3122], ["Ge", 0.375, 0.875, 0.3122], ["Ge", 0.625, 0.125, 0.3122], ["Ge", 0.875, 0.375, 0.3122], ["Ge", 0.625, 0.625, 0.3122], ["Ge", 0.875, 0.875, 0.3122], ["Ge", 0.0, 0.0, 0.2676], ["Ge", 0.25, 0.25, 0.2676], ["Ge", 0.0, 0.5, 0.2676], ["Ge", 0.25, 0.75, 0.2676], ["Ge", 0.5, 0.0, 0.2676], ["Ge", 0.75, 0.25, 0.2676], ["Ge", 0.5, 0.5, 0.2676], ["Ge", 0.75, 0.75, 0.2676], ["Ge", 0.125, 0.375, 0.223], ["Ge", 0.375, 0.125, 0.223], ["Ge", 0.125, 0.875, 0.223], ["Ge", 0.375, 0.625, 0.223], ["Ge", 0.625, 0.375, 0.223], ["Ge", 0.875, 0.125, 0.223], ["Ge", 0.625, 0.875, 0.223], ["Ge", 0.875, 0.625, 0.223], ["Ge", 0.0, 0.25, 0.1784], ["Ge", 0.25, 0.0, 0.1784], ["Ge", 0.0, 0.75, 0.1784], ["Ge", 0.25, 0.5, 0.1784], ["Ge", 0.5, 0.25, 0.1784], ["Ge", 0.75, 0.0, 0.1784], ["Ge", 0.5, 0.75, 0.1784], ["Ge", 0.75, 0.5, 0.1784], ["Ge", 0.125, 0.125, 0.1338], ["Ge", 0.375, 0.375, 0.1338], ["Ge", 0.125, 0.625, 0.1338], ["Ge", 0.375, 0.875, 0.1338], ["Ge", 0.625, 0.125, 0.1338], ["Ge", 0.875, 0.375, 0.1338], ["Ge", 0.625, 0.625, 0.1338], ["Ge", 0.875, 0.875, 0.1338], ["Ge", 0.9975, 0.0029, 0.087], ["Ge", 0.2501, 0.255, 0.0876], ["Ge", 0.0054, 0.4988, 0.0886], ["Ge", 0.2532, 0.7533, 0.0897], ["Ge", 0.5019, 0.9989, 0.0909], ["Ge", 0.7522, 0.25, 0.0878], ["Ge", 0.4994, 0.5014, 0.0882], ["Ge", 0.7533, 0.7521, 0.0881], ["Ge", 0.1332, 0.3864, 0.0403], ["Ge", 0.383, 0.1274, 0.0475], ["Ge", 0.1345, 0.8828, 0.045], ["Ge", 0.39, 0.6434, 0.0458], ["Ge", 0.6258, 0.3764, 0.0442], ["Ge", 0.8836, 0.1372, 0.0402], ["Ge", 0.6377, 0.8903, 0.0464], ["Ge", 0.888, 0.6312, 0.0447], ["Ge", 0.0021, 0.2702, 0.993], ["Ge", 0.2362, 0.0348, 0.0028], ["Ge", 0.0378, 0.7365, 0.0006], ["Ge", 0.2596, 0.5321, 0.0011], ["Ge", 0.5276, 0.2217, 0.002], ["Ge", 0.7427, 0.024, 0.9971], ["Ge", 0.5091, 0.7822, 0.0014], ["Ge", 0.7726, 0.49, 0.0047], ["Ti", 0.207, 0.2819, 0.7319], ["O", 0.2619, 0.0335, 0.9475], ["O", 0.9538, 0.6384, 0.7366], ["Al", 0.5856, 0.6612, 0.5203], ["Al", 0.3224, 0.5608, 0.5162], ["Al", 0.2531, 0.7292, 0.6813], ["O", 0.9342, 0.3241, 0.6265], ["Al", 0.3899, 0.536, 0.9104], ["O", 0.4117, 0.5002, 0.6484], ["O", 0.2019, 0.2216, 0.4916], ["O", 0.6209, 0.9566, 0.6076], ["Al", 0.727, 0.5019, 0.7119], ["O", 0.4364, 0.2363, 0.648], ["Al", 0.7436, 0.603, 0.6124], ["O", 0.4923, 0.3836, 0.5698], ["O", 0.4306, 0.2643, 0.9619], ["O", 0.4585, 0.96, 0.8991], ["O", 0.5554, 0.8046, 0.7415], ["Al", 0.8931, 0.8478, 0.6111], ["Ti", 0.015, 0.031, 0.8484], ["O", 0.2611, 0.1297, 0.7142], ["O", 0.8818, 0.5371, 0.586], ["O", 0.6579, 0.5775, 0.558], ["Al", 0.9646, 0.3309, 0.8718], ["Al", 0.1839, 0.0101, 0.6882], ["O", 0.8374, 0.0963, 0.7157], ["O", 0.2529, 0.8043, 0.9169], ["Al", 0.2045, 0.7438, 0.7755], ["O", 0.118, 0.4283, 0.756], ["O", 0.709, 0.1789, 0.484], ["O", 0.6701, 0.0016, 0.7665], ["Ti", 0.9759, 0.0511, 0.5516], ["O", 0.6493, 0.3653, 0.9132], ["Al", 0.5046, 0.618, 0.6672], ["O", 0.1967, 0.6285, 0.8094], ["O", 0.691, 0.0996, 0.8455], ["O", 0.0175, 0.7942, 0.9494], ["O", 0.0356, 0.0192, 0.9111], ["Ti", 0.2917, 0.5408, 0.6111], ["O", 0.9117, 0.3408, 0.8155], ["O", 0.7424, 0.2393, 0.7672], ["O", 0.3198, 0.2031, 0.5694], ["Al", 0.4411, 0.9054, 0.53], ["Al", 0.8923, 0.9508, 0.6889], ["O", 0.5223, 0.0107, 0.5007], ["O", 0.8202, 0.1088, 0.5663], ["O", 0.022, 0.3401, 0.5433], ["O", 0.3965, 0.0928, 0.8243], ["Ti", 0.4651, 0.2419, 0.5895], ["Al", 0.7205, 0.1989, 0.5374], ["Al", 0.6235, 0.809, 0.598], ["O", 0.8597, 0.8667, 0.4657], ["O", 0.6757, 0.6916, 0.4784], ["O", 0.2476, 0.4288, 0.524], ["Ti", 0.4183, 0.2634, 0.9057], ["Al", 0.3813, 0.1077, 0.6754], ["O", 0.0942, 0.4128, 0.8477], ["O", 0.1908, 0.6632, 0.7256], ["Ti", 0.5193, 0.0155, 0.8523], ["O", 0.8592, 0.3698, 0.9807], ["O", 0.46, 0.9947, 0.6959], ["O", 0.3482, 0.8064, 0.7692], ["O", 0.7756, 0.7577, 0.5965], ["O", 0.0316, 0.5355, 0.6754], ["O", 0.5426, 0.6315, 0.8074], ["Al", 0.7687, 0.3699, 0.7966], ["Ti", 0.252, 0.1461, 0.8329], ["O", 0.0381, 0.2754, 0.9377], ["Al", 0.4182, 0.8604, 0.7176], ["O", 0.052, 0.1901, 0.8606], ["O", 0.0448, 0.6464, 0.8853], ["O", 0.6585, 0.3561, 0.8354], ["O", 0.8117, 0.7262, 0.9086], ["O", 0.9917, 0.0499, 0.495], ["O", 0.4742, 0.5667, 0.4949], ["O", 0.5362, 0.1795, 0.8871], ["Ti", 0.759, 0.0956, 0.794], ["O", 0.914, 0.9029, 0.8621], ["O", 0.9143, 0.6362, 0.8207], ["Al", 0.7985, 0.3903, 0.9269], ["Al", 0.0681, 0.337, 0.798], ["Al", 0.9717, 0.1032, 0.7442], ["O", 0.9221, 0.055, 0.7958], ["Al", 0.0859, 0.5529, 0.7293], ["O", 0.5392, 0.7907, 0.5482], ["O", 0.3594, 0.4962, 0.9624], ["O", 0.35, 0.3571, 0.7233], ["O", 0.182, 0.4164, 0.604], ["Al", 0.7248, 0.0679, 0.6138], ["O", 0.4014, 0.8812, 0.9837], ["O", 0.6353, 0.1271, 0.9783], ["O", 0.1363, 0.3118, 0.6811], ["O", 0.7403, 0.5378, 0.9531], ["O", 0.6923, 0.4407, 0.6219], ["O", 0.7901, 0.5999, 0.6722], ["O", 0.741, 0.5058, 0.769], ["O", 0.5353, 0.5907, 0.9035], ["Al", 0.5964, 0.4656, 0.8726], ["Ti", 0.1293, 0.1396, 0.9243], ["O", 0.8667, 0.3662, 0.4652], ["O", 0.3527, 0.6097, 0.5663], ["O", 0.5968, 0.6811, 0.6299], ["O", 0.2494, 0.8758, 0.6974], ["Ti", 0.1808, 0.3001, 0.5421], ["O", 0.4084, 0.7266, 0.685], ["O", 0.2506, 0.5787, 0.8946], ["O", 0.4362, 0.4085, 0.8803], ["Al", 0.1567, 0.6915, 0.9202], ["O", 0.7878, 0.3636, 0.6977], ["Al", 0.6375, 0.4313, 0.5704], ["O", 0.7213, 0.5726, 0.8612], ["O", 0.8318, 0.2571, 0.8945], ["O", 0.9049, 0.4642, 0.8965], ["Al", 0.1458, 0.5585, 0.8528], ["O", 0.5738, 0.5135, 0.7014], ["O", 0.3294, 0.9533, 0.5606], ["O", 0.6081, 0.746, 0.9622], ["O", 0.9616, 0.5461, 0.4997], ["O", 0.9778, 0.9062, 0.5705], ["O", 0.96, 0.7947, 0.6575], ["O", 0.2379, 0.6585, 0.4864], ["O", 0.8407, 0.9775, 0.6376], ["O", 0.7251, 0.1921, 0.6494], ["O", 0.1211, 0.141, 0.988], ["O", 0.6039, 0.1737, 0.5734], ["Al", 0.9288, 0.6605, 0.6815], ["Ti", 0.4763, 0.3685, 0.6907], ["Al", 0.8897, 0.6095, 0.8756], ["Al", 0.6948, 0.6218, 0.8078], ["O", 0.215, 0.6572, 0.6358], ["Al", 0.2529, 0.0635, 0.5849], ["O", 0.2692, 0.1987, 0.8907], ["O", 0.3806, 0.3793, 0.4568], ["O", 0.7523, 0.3523, 0.5446], ["Ti", 0.0623, 0.3991, 0.6432], ["Al", 0.7892, 0.3339, 0.6427], ["O", 0.1117, 0.1187, 0.5704], ["Al", 0.6823, 0.2411, 0.876], ["Ti", 0.9243, 0.7447, 0.7807], ["O", 0.7508, 0.76, 0.7908], ["O", 0.5328, 0.8814, 0.8252], ["Ti", 0.8972, 0.8677, 0.9171], ["O", 0.0364, 0.0094, 0.7046], ["O", 0.1464, 0.6318, 0.9764], ["O", 0.1605, 0.0093, 0.8295], ["Ti", 0.9034, 0.4458, 0.5415], ["O", 0.5765, 0.2674, 0.7113], ["O", 0.2239, 0.2629, 0.7967], ["O", 0.805, 0.9557, 0.9521], ["O", 0.8322, 0.8519, 0.7255], ["Al", 0.6689, 0.6553, 0.9238], ["Al", 0.7275, 0.2156, 0.7091], ["O", 0.2596, 0.0558, 0.6406], ["Al", 0.3494, 0.908, 0.9319], ["O", 0.0515, 0.2238, 0.7556], ["Al", 0.6958, 0.8561, 0.7519], ["Al", 0.487, 0.766, 0.7921], ["O", 0.385, 0.8576, 0.4731], ["O", 0.064, 0.8176, 0.7807]]}, "structure_after_r2scan": {"lattice_angstrom": [[11.361, 0.0, 0.0], [0.0, 11.361, 0.0], [0.0, 0.0, 31.84]], "sites_fractional": [["Ge", 0.9619, 0.9685, 0.4464], ["Ge", 0.2622, 0.2778, 0.4469], ["Ge", 0.9591, 0.4776, 0.4482], ["Ge", 0.2746, 0.7437, 0.4472], ["Ge", 0.4784, 0.9726, 0.45], ["Ge", 0.7656, 0.2489, 0.442], ["Ge", 0.4762, 0.4888, 0.4399], ["Ge", 0.7577, 0.7597, 0.4407], ["Ge", 0.117, 0.3802, 0.4045], ["Ge", 0.3704, 0.1235, 0.4068], ["Ge", 0.1244, 0.8665, 0.4087], ["Ge", 0.377, 0.6285, 0.3947], ["Ge", 0.6243, 0.3685, 0.403], ["Ge", 0.8779, 0.1172, 0.3983], ["Ge", 0.6202, 0.878, 0.4012], ["Ge", 0.8705, 0.6206, 0.3999], ["Ge", 0.0026, 0.2499, 0.3569], ["Ge", 0.245, 0.9972, 0.3603], ["Ge", 0.0028, 0.7474, 0.3583], ["Ge", 0.244, 0.4985, 0.3563], ["Ge", 0.4965, 0.2444, 0.3584], ["Ge", 0.7458, 0.9996, 0.3556], ["Ge", 0.5045, 0.7536, 0.3544], ["Ge", 0.7447, 0.4969, 0.3566], ["Ge", 0.125, 0.125, 0.3122], ["Ge", 0.375, 0.375, 0.3122], ["Ge", 0.125, 0.625, 0.3122], ["Ge", 0.375, 0.875, 0.3122], ["Ge", 0.625, 0.125, 0.3122], ["Ge", 0.875, 0.375, 0.3122], ["Ge", 0.625, 0.625, 0.3122], ["Ge", 0.875, 0.875, 0.3122], ["Ge", 0.0, 0.0, 0.2676], ["Ge", 0.25, 0.25, 0.2676], ["Ge", 0.0, 0.5, 0.2676], ["Ge", 0.25, 0.75, 0.2676], ["Ge", 0.5, 0.0, 0.2676], ["Ge", 0.75, 0.25, 0.2676], ["Ge", 0.5, 0.5, 0.2676], ["Ge", 0.75, 0.75, 0.2676], ["Ge", 0.125, 0.375, 0.223], ["Ge", 0.375, 0.125, 0.223], ["Ge", 0.125, 0.875, 0.223], ["Ge", 0.375, 0.625, 0.223], ["Ge", 0.625, 0.375, 0.223], ["Ge", 0.875, 0.125, 0.223], ["Ge", 0.625, 0.875, 0.223], ["Ge", 0.875, 0.625, 0.223], ["Ge", 0.0, 0.25, 0.1784], ["Ge", 0.25, 0.0, 0.1784], ["Ge", 0.0, 0.75, 0.1784], ["Ge", 0.25, 0.5, 0.1784], ["Ge", 0.5, 0.25, 0.1784], ["Ge", 0.75, 0.0, 0.1784], ["Ge", 0.5, 0.75, 0.1784], ["Ge", 0.75, 0.5, 0.1784], ["Ge", 0.125, 0.125, 0.1338], ["Ge", 0.375, 0.375, 0.1338], ["Ge", 0.125, 0.625, 0.1338], ["Ge", 0.375, 0.875, 0.1338], ["Ge", 0.625, 0.125, 0.1338], ["Ge", 0.875, 0.375, 0.1338], ["Ge", 0.625, 0.625, 0.1338], ["Ge", 0.875, 0.875, 0.1338], ["Ge", 0.9974, 0.0004, 0.087], ["Ge", 0.2483, 0.2551, 0.0879], ["Ge", 0.0044, 0.4991, 0.0885], ["Ge", 0.2524, 0.7507, 0.0899], ["Ge", 0.5019, 0.9982, 0.0919], ["Ge", 0.7517, 0.2476, 0.0879], ["Ge", 0.4983, 0.4995, 0.0889], ["Ge", 0.7535, 0.7499, 0.0883], ["Ge", 0.1277, 0.3826, 0.0396], ["Ge", 0.3802, 0.124, 0.0489], ["Ge", 0.1302, 0.8745, 0.0443], ["Ge", 0.3815, 0.6333, 0.0455], ["Ge", 0.6205, 0.3711, 0.0444], ["Ge", 0.8777, 0.1287, 0.0397], ["Ge", 0.6302, 0.8828, 0.0472], ["Ge", 0.8826, 0.6246, 0.043], ["Ge", 0.9954, 0.2636, 0.9946], ["Ge", 0.2376, 0.0249, 0.0054], ["Ge", 0.0302, 0.7305, 0.9992], ["Ge", 0.2496, 0.5278, 0.9987], ["Ge", 0.5191, 0.2189, 0.0021], ["Ge", 0.7304, 0.0175, 0.9985], ["Ge", 0.4992, 0.7721, 0.004], ["Ge", 0.768, 0.4778, 0.0043], ["Ti", 0.1929, 0.2478, 0.731], ["O", 0.2653, 0.0261, 0.9501], ["O", 0.9401, 0.606, 0.7315], ["Al", 0.5872, 0.6468, 0.5186], ["Al", 0.3269, 0.5321, 0.5117], ["Al", 0.2337, 0.6921, 0.6722], ["O", 0.9187, 0.2928, 0.6227], ["Al", 0.3776, 0.526, 0.9053], ["O", 0.3999, 0.4628, 0.6395], ["O", 0.1988, 0.2264, 0.4929], ["O", 0.6114, 0.9313, 0.6079], ["Al", 0.7085, 0.4761, 0.7064], ["O", 0.4244, 0.2057, 0.6445], ["Al", 0.7317, 0.5776, 0.6092], ["O", 0.4849, 0.353, 0.563], ["O", 0.4216, 0.2596, 0.9615], ["O", 0.4513, 0.9351, 0.8992], ["O", 0.538, 0.779, 0.7364], ["Al", 0.8888, 0.817, 0.6083], ["Ti", 0.0019, 0.0278, 0.8486], ["O", 0.2501, 0.0948, 0.7135], ["O", 0.8703, 0.5121, 0.5836], ["O", 0.6529, 0.5525, 0.5545], ["Al", 0.9415, 0.3232, 0.8657], ["Al", 0.169, 0.9794, 0.6856], ["O", 0.8258, 0.0762, 0.7144], ["O", 0.2343, 0.7969, 0.9182], ["Al", 0.186, 0.7196, 0.7667], ["O", 0.1029, 0.3935, 0.7536], ["O", 0.7056, 0.1588, 0.4807], ["O", 0.6562, 0.9749, 0.763], ["Ti", 0.9677, 0.0298, 0.5504], ["O", 0.6365, 0.3506, 0.9103], ["Al", 0.4856, 0.5847, 0.6592], ["O", 0.172, 0.6087, 0.8024], ["O", 0.6725, 0.0781, 0.8435], ["O", 0.9907, 0.787, 0.9497], ["O", 0.0451, 0.0318, 0.9087], ["Ti", 0.2831, 0.5001, 0.5988], ["O", 0.8913, 0.3318, 0.8106], ["O", 0.7244, 0.2155, 0.7648], ["O", 0.3148, 0.1738, 0.5666], ["Al", 0.4354, 0.8856, 0.529], ["Al", 0.8739, 0.9401, 0.6872], ["O", 0.5166, 0.9971, 0.502], ["O", 0.8119, 0.084, 0.5642], ["O", 0.0111, 0.3188, 0.5417], ["O", 0.3846, 0.072, 0.8251], ["Ti", 0.4583, 0.2144, 0.5863], ["Al", 0.7131, 0.1737, 0.5347], ["Al", 0.615, 0.7853, 0.5968], ["O", 0.8581, 0.862, 0.4633], ["O", 0.6832, 0.6833, 0.479], ["O", 0.2391, 0.4241, 0.5372], ["Ti", 0.411, 0.2531, 0.905], ["Al", 0.3659, 0.0794, 0.6726], ["O", 0.0755, 0.4014, 0.8447], ["O", 0.1759, 0.6302, 0.7186], ["Ti", 0.5061, 0.9911, 0.8513], ["O", 0.8498, 0.3559, 0.9795], ["O", 0.4429, 0.9615, 0.69], ["O", 0.3297, 0.7821, 0.7625], ["O", 0.7656, 0.7334, 0.5936], ["O", 0.0221, 0.4933, 0.6731], ["O", 0.5201, 0.6122, 0.8035], ["Al", 0.7473, 0.35, 0.7926], ["Ti", 0.2412, 0.1287, 0.8324], ["O", 0.0367, 0.2658, 0.9404], ["Al", 0.3997, 0.8266, 0.7101], ["O", 0.029, 0.1888, 0.8485], ["O", 0.0282, 0.6329, 0.8835], ["O", 0.6397, 0.3319, 0.8324], ["O", 0.7845, 0.7038, 0.9047], ["O", 0.9876, 0.0409, 0.494], ["O", 0.4801, 0.5595, 0.4909], ["O", 0.5233, 0.1614, 0.8875], ["Ti", 0.7405, 0.0713, 0.7915], ["O", 0.8988, 0.9039, 0.869], ["O", 0.908, 0.6274, 0.817], ["Al", 0.7853, 0.3742, 0.9256], ["Al", 0.0541, 0.3069, 0.7981], ["Al", 0.9597, 0.0734, 0.7445], ["O", 0.9018, 0.0279, 0.7951], ["Al", 0.0734, 0.5193, 0.7271], ["O", 0.536, 0.7732, 0.5462], ["O", 0.343, 0.4935, 0.9578], ["O", 0.3296, 0.3291, 0.7168], ["O", 0.1732, 0.3586, 0.6055], ["Al", 0.7155, 0.0418, 0.6111], ["O", 0.3904, 0.8661, 0.9844], ["O", 0.6257, 0.1227, 0.9794], ["O", 0.1081, 0.2587, 0.6819], ["O", 0.7251, 0.5194, 0.953], ["O", 0.6785, 0.4118, 0.6178], ["O", 0.7786, 0.5699, 0.6675], ["O", 0.7171, 0.4821, 0.7633], ["O", 0.5268, 0.5767, 0.9004], ["Al", 0.5866, 0.4495, 0.8684], ["Ti", 0.1371, 0.1369, 0.9298], ["O", 0.8619, 0.3579, 0.4642], ["O", 0.3644, 0.5873, 0.562], ["O", 0.5857, 0.6534, 0.626], ["O", 0.2294, 0.84, 0.6894], ["Ti", 0.167, 0.282, 0.5469], ["O", 0.3899, 0.6924, 0.6781], ["O", 0.2394, 0.5724, 0.888], ["O", 0.425, 0.3959, 0.8774], ["Al", 0.1453, 0.6781, 0.9162], ["O", 0.7719, 0.3379, 0.6942], ["Al", 0.628, 0.4062, 0.5658], ["O", 0.7107, 0.5459, 0.8513], ["O", 0.819, 0.2418, 0.8921], ["O", 0.8862, 0.4513, 0.8938], ["Al", 0.1262, 0.5472, 0.8481], ["O", 0.556, 0.4855, 0.695], ["O", 0.3197, 0.9283, 0.5588], ["O", 0.5961, 0.7283, 0.9651], ["O", 0.9593, 0.532, 0.4997], ["O", 0.9706, 0.8837, 0.5676], ["O", 0.9613, 0.7471, 0.6494], ["O", 0.2409, 0.6364, 0.4838], ["O", 0.8356, 0.9491, 0.6345], ["O", 0.7138, 0.1631, 0.6475], ["O", 0.1241, 0.1333, 0.9925], ["O", 0.5988, 0.1457, 0.5714], ["Al", 0.9228, 0.6201, 0.6752], ["Ti", 0.4593, 0.3397, 0.6858], ["Al", 0.8696, 0.5936, 0.87], ["Al", 0.6711, 0.5989, 0.8006], ["O", 0.2047, 0.6098, 0.6272], ["Al", 0.2431, 0.0389, 0.5829], ["O", 0.2591, 0.1904, 0.8901], ["O", 0.3566, 0.4018, 0.4629], ["O", 0.7435, 0.3276, 0.5408], ["Ti", 0.0506, 0.3538, 0.6431], ["Al", 0.775, 0.3059, 0.6393], ["O", 0.1037, 0.1007, 0.5688], ["Al", 0.6681, 0.2225, 0.8737], ["Ti", 0.9098, 0.7207, 0.7724], ["O", 0.7344, 0.7327, 0.7837], ["O", 0.5109, 0.8612, 0.8214], ["Ti", 0.8641, 0.8449, 0.9183], ["O", 0.0215, 0.9839, 0.7028], ["O", 0.1347, 0.6255, 0.9737], ["O", 0.143, 0.9968, 0.8277], ["Ti", 0.8928, 0.4262, 0.5386], ["O", 0.5597, 0.2405, 0.7082], ["O", 0.2219, 0.2428, 0.7954], ["O", 0.7827, 0.9431, 0.9532], ["O", 0.8165, 0.8296, 0.7193], ["Al", 0.6504, 0.6378, 0.9266], ["Al", 0.7118, 0.1921, 0.7068], ["O", 0.2426, 0.0318, 0.6384], ["Al", 0.339, 0.8939, 0.9327], ["O", 0.0446, 0.1874, 0.7587], ["Al", 0.6795, 0.8308, 0.7456], ["Al", 0.4671, 0.7468, 0.787], ["O", 0.3825, 0.8459, 0.4717], ["O", 0.0478, 0.7971, 0.7705]]}, "definitions": "The barrier for holes is the channel's valence edge less the insulator's, and that for electrons is the insulator's conduction edge less the channel's. By our own rule, the glass's valence edge passes over one filled level for every 20 anions, which in oxides usually puts it 0.2 to 0.7 eV under the highest, and with nitrogen can put it further. Its conduction edge passes over up to as many empty levels that are spread over fewer than ten atoms.", "run_times": ["r²SCAN and HSE06 on the channel's crystal in our DFT code (8 atoms): 44 s on 16 vCPUs (Intel Xeon).", "melt, quench and vibrations of the glass with PET-MAD, 6 runs (114 atoms): 2,612 to 3,048 s each on 4 vCPUs (AMD EPYC).", "r²SCAN relaxation of the glass in our DFT code, 6 runs (114 atoms): 104 to 600 s each on 16 vCPUs (AMD EPYC, Intel Xeon).", "levels of the glass in our DFT code, once with HSE06 and twice with dielectric-dependent PBE0, 6 runs (114 atoms): 201 to 953 s each on 16 vCPUs (AMD EPYC).", "melt and quench of the insulator on the channel with PET-MAD, 10 runs (247 atoms): 846 to 2,100 s each on 16 vCPUs (AMD EPYC, Intel Xeon).", "r²SCAN relaxation of the stack in our DFT code, 10 runs (247 atoms): 188 to 564 s each on 16 vCPUs (AMD EPYC, Intel Xeon)."]}